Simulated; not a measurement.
{"material": "Tl(0001) on W₂C(101) (ζ-Fe₂N structure)", "family": "metal films on conducting carbides and nitrides", "design": {"metal": "Tl(0001)", "substrate": "W2C(101)"}, "interface": "Tl(0001) on W₂C(101) (ζ-Fe₂N structure)", "metal_structure": "hcp", "model": "A clean film on a clean face, at 0 K. It is strained to a common cell with at least six of its atoms to a layer, and never to a smaller one or a multiple of that, even where the two lattices match, so it usually meets the face at many different sites. The work of adhesion is the work to part them, or twice the metal's surface energy if that is less. The contact angle follows from it by the Young–Dupré equation.", "method": "r²SCAN+rVV10 with PAW at 450 eV, in the DFT code. The learned potential PET-MAD searched for the face's reconstruction and the film's placing, and DFT relaxed the lowest that it found, with the ceramic's lower half held and the film's outer layers rigid. There is no dipole correction. Each material's crystal and surface energy, and an insulator's band edges, were calculated once beforehand, and aren't among this design's timed runs.", "check_against_measurements": {"summary": "The work of adhesion was compared with published wetting, mostly read at second hand (Samsonov 1980, Xiao 1996, Nicholas 1998, Frage 2002, and others). Nearly all is of liquid drops, whose works were divided by 0.78, the median ratio of the liquids' measured tensions to the calculated surface energies. Only six pairs on these crystals were scored, too few for a verdict. Changes between Ag, Cu, Co and Ni on TiN were 0.89 J/m² off, against 1.68 for predicting none. The one change of substrate was 2.7 J/m² off, against a single doubtful angle for Co on ZrN, so the least change is supported only for a change of metal. On TiN and TiC, Ag, Cu, Co and Sn came out 0.5 to 1.2 J/m² too high. Pairs that reacted in the laboratory or were disputed were left out, though some are allowed here, such as Co on TiC. The angle was not scored, and the height is unchecked. Those six are all on the rock salt structure. Two that were found later, Cu on Mo₂C and Ag on Ti₂SnC, were missed by 0.1 and 0.2 J/m². The second was calculated to wet fully, so its value is just twice silver's surface energy. The other structures are unchecked, as are films of Sb, Bi and compounds.", "properties": {"work of adhesion": {"bar": "missed, with an error in a change of 1.30 J/m² where at most 0.45 was allowed, on 4 independent changes where 8 were needed", "least_change_taken_as_resolved": "1.5 J/m²"}}}, "known_limit": "The work to part is the strained film's, while the metal's surface energy is the unstrained one. The contact angle, the cap on the work of adhesion and any interface energy therefore mix the two, and may be biased where the strain changes the film's area by over 5%, as it does in this cell. The size of that bias wasn't calculated.", "warnings": ["To fit the cell, the film is strained by over 7% in one direction, far more than a thick film would hold. The work to part is that strained film's, while the metal's surface energy, which sets the contact angle and caps the work of adhesion, is the unstrained one."], "work_of_adhesion_J_per_m2": 0.94, "work_to_part_J_per_m2": 1.83, "work_to_part_before_sides_relax_J_per_m2": 2.13, "work_to_part_by_PET_MAD_J_per_m2": 1.42, "given_back_as_sides_relax_J_per_m2": {"film": 0.15, "ceramic": 0.15}, "contact_angle_degrees": 0, "metal_surface_energy_J_per_m2": 0.47, "ceramic_surface_energy_mean_of_both_faces_J_per_m2": 3.32, "first_layer_above_highest_ceramic_atom_angstrom": 2.24, "first_layer_to_nearest_ceramic_atom": {"Tl–W": {"least_angstrom": 2.88, "mean_angstrom": 3.0, "film_atoms": 13, "film_atoms_near_the_least": 11, "near_means_within_angstrom": 0.35}, "Tl–C": {"least_angstrom": 2.7, "mean_angstrom": 3.08, "film_atoms": 13, "film_atoms_near_the_least": 6, "near_means_within_angstrom": 0.35}}, "in_the_top_angstrom_of_a_cell_of_the_bare_face": "2 C and 4 W", "area_angstrom2": 127.6, "film_principal_strains": [0.0109, -0.0791], "angle_as_laid_between_film_shortest_in_plane_bond_and_face_shortest_repeat_degrees": 9.4, "k_mesh": [3, 2, 1], "crystals": ["W₂C is indexed in Pbcn, with a = 4.710 Å, b = 6.064 Å, c = 5.195 Å, as DFT relaxed it. It started from the Materials Project's entry mp-2034, which PET-MAD relaxed first."], "structure_relaxed_by_PET_MAD": {"cell_angstrom": [[-7.013, 6.064, 0.0], [-7.013, -12.129, 0.0], [0.0, 0.0, 31.303]], "elements": ["W", "W", "W", "W", "W", "W", "C", "C", "C", "C", "C", "C", "W", "W", "W", "W", "W", "W", "W", "W", "W", "W", "W", "W", "C", "C", "C", "C", "C", "C", "W", "W", "W", "W", "W", "W", "W", "W", "W", "W", "W", "W", "C", "C", "C", "C", "C", "C", "W", "W", "W", "W", "W", "W", "W", "W", "W", "W", "W", "W", "C", "C", "C", "C", "C", "C", "W", "W", "W", "W", "W", "W", "W", "W", "W", "W", "W", "W", "C", "C", "C", "C", "C", "C", "W", "W", "W", "W", "W", "W", "W", "W", "W", "W", "W", "W", "C", "C", "C", "C", "C", "C", "W", "W", "W", "W", "W", "W", "Tl", "Tl", "Tl", "Tl", "Tl", "Tl", "Tl", "Tl", "Tl", "Tl", "Tl", "Tl", "Tl", "Tl", "Tl", "Tl", "Tl", "Tl", "Tl", "Tl", "Tl", "Tl", "Tl", "Tl", "Tl", "Tl", "Tl", "Tl", "Tl", "Tl", "Tl", "Tl", "Tl", "Tl", "Tl", "Tl", "Tl", "Tl", "Tl", "Tl", "Tl", "Tl", "Tl", "Tl", "Tl", "Tl", "Tl", "Tl", "Tl", "Tl", "Tl", "Tl"], "positions_angstrom": [[-6.372, -9.861, 5.741], [-6.372, 2.267, 5.741], [-6.372, -3.797, 5.741], [-6.339, -6.83, 5.764], [-6.339, 5.299, 5.764], [-6.339, -0.765, 5.764], [-8.369, -0.767, 5.712], [-8.369, -6.831, 5.712], [-1.356, -0.767, 5.712], [-4.879, -8.351, 5.5], [-4.879, 3.778, 5.5], [-4.879, -2.286, 5.5], [-10.357, -0.906, 6.175], [-10.357, -6.97, 6.175], [-3.344, -0.906, 6.175], [-10.374, -3.673, 6.168], [-3.362, 2.391, 6.168], [-3.362, -3.673, 6.168], [-8.213, -2.298, 7.194], [-8.213, -8.362, 7.194], [-8.213, 3.766, 7.194], [-8.21, -5.322, 7.227], [-1.197, 0.742, 7.227], [-8.21, 0.742, 7.227], [-10.305, -5.315, 7.456], [-3.292, 0.749, 7.456], [-3.292, -5.315, 7.456], [-8.389, -9.886, 5.686], [-8.389, 2.243, 5.686], [-8.389, -3.821, 5.686], [-12.389, -5.303, 7.699], [-5.376, 0.762, 7.699], [-5.376, -5.303, 7.699], [-5.358, -8.379, 7.8], [-5.358, 3.75, 7.8], [-5.358, -2.315, 7.8], [-10.128, -3.803, 8.934], [-3.115, 2.262, 8.934], [-3.115, -3.803, 8.934], [-10.125, -0.756, 8.939], [-10.125, -6.82, 8.939], [-3.112, -0.756, 8.939], [-8.67, -2.296, 9.224], [-8.67, -8.361, 9.224], [-1.658, -2.296, 9.224], [-5.175, -6.798, 9.216], [-12.188, -6.798, 9.216], [-5.175, -0.734, 9.216], [-7.24, -0.745, 9.477], [-7.24, -6.809, 9.477], [-7.24, 5.319, 9.477], [-7.198, -3.777, 9.523], [-7.198, -9.842, 9.523], [-7.198, 2.287, 9.523], [-5.061, -8.369, 10.661], [-5.06, 3.759, 10.666], [-5.058, -2.3, 10.667], [-12.01, -5.34, 10.728], [-4.994, 0.729, 10.73], [-4.995, -5.339, 10.728], [-7.096, -5.333, 10.945], [-7.097, -11.392, 10.95], [-7.097, 0.737, 10.948], [-10.615, -3.775, 11.021], [-3.601, 2.29, 11.031], [-3.604, -3.775, 11.029], [-9.187, -5.311, 11.248], [-2.176, 0.751, 11.249], [-9.188, 0.755, 11.248], [-9.142, -2.285, 11.272], [-9.138, -8.357, 11.28], [-2.133, -2.286, 11.272], [-6.993, -9.852, 12.4], [-6.989, 2.271, 12.4], [-6.99, -3.782, 12.376], [-6.933, -6.788, 12.492], [-6.939, 5.337, 12.481], [-6.936, -0.723, 12.479], [-9.029, -0.744, 12.743], [-9.026, -6.823, 12.743], [-2.018, -0.751, 12.747], [-5.532, -8.35, 12.731], [-5.53, 3.768, 12.738], [-5.525, -2.286, 12.739], [-4.1, -6.798, 12.953], [-11.11, -6.814, 12.944], [-4.101, -0.725, 12.958], [-11.057, -3.738, 13.096], [-4.026, 2.318, 13.116], [-4.034, -3.743, 13.11], [-8.843, -2.413, 14.02], [-8.8, -8.468, 14.051], [-1.815, -2.424, 14.02], [-8.944, -5.229, 14.096], [-1.931, 0.833, 14.112], [-8.944, 0.815, 14.132], [-7.438, -3.862, 14.588], [-7.435, -9.946, 14.656], [-7.442, 2.184, 14.629], [-10.965, -5.356, 14.47], [-3.929, 0.712, 14.531], [-3.932, -5.354, 14.508], [-12.98, -5.378, 14.576], [-5.937, 0.714, 14.585], [-5.966, -5.358, 14.56], [-6.116, -8.352, 14.701], [-6.131, 3.784, 14.69], [-6.149, -2.257, 14.685], [-13.035, -6.016, 17.414], [-17.297, -1.207, 16.386], [-13.972, -2.787, 17.493], [-15.767, -7.247, 16.608], [-12.734, -9.385, 17.379], [-16.762, -4.331, 16.974], [-15.696, -10.468, 17.321], [-19.354, -6.533, 17.215], [-18.446, -12.791, 16.883], [-15.274, -13.473, 16.67], [-18.526, -9.537, 16.724], [-17.654, -15.882, 16.595], [-21.663, -11.559, 17.079], [-14.76, -4.867, 20.136], [-11.476, -6.333, 20.115], [-15.362, -1.554, 20.159], [-17.354, -6.816, 19.664], [-14.26, -8.167, 20.061], [-17.959, -3.538, 20.123], [-17.023, -10.0, 20.265], [-13.66, -11.446, 20.174], [-19.647, -11.91, 20.081], [-16.388, -13.214, 19.721], [-20.202, -8.636, 19.983], [-19.001, -15.148, 20.202], [-15.903, -16.49, 19.883], [-13.133, -5.484, 23.045], [-16.909, -0.819, 23.045], [-13.672, -2.219, 23.045], [-15.83, -7.35, 23.045], [-12.593, -8.75, 23.045], [-16.369, -4.085, 23.045], [-15.291, -10.616, 23.045], [-19.067, -5.951, 23.045], [-17.988, -12.482, 23.045], [-14.751, -13.881, 23.045], [-18.527, -9.216, 23.045], [-17.448, -15.747, 23.045], [-21.224, -11.082, 23.045], [-14.392, -3.929, 25.803], [-11.155, -5.329, 25.803], [-14.931, -0.664, 25.803], [-17.089, -5.795, 25.803], [-13.852, -7.195, 25.803], [-17.628, -2.53, 25.803], [-16.549, -9.061, 25.803], [-13.313, -10.46, 25.803], [-19.246, -10.927, 25.803], [-16.01, -12.326, 25.803], [-19.786, -7.661, 25.803], [-18.707, -14.192, 25.803], [-15.47, -15.592, 25.803]]}, "structure_relaxed_by_DFT": {"cell_angstrom": [[-7.013, 6.064, 0.0], [-7.013, -12.129, 0.0], [0.0, 0.0, 31.303]], "elements": ["W", "W", "W", "W", "W", "W", "C", "C", "C", "C", "C", "C", "W", "W", "W", "W", "W", "W", "W", "W", "W", "W", "W", "W", "C", "C", "C", "C", "C", "C", "W", "W", "W", "W", "W", "W", "W", "W", "W", "W", "W", "W", "C", "C", "C", "C", "C", "C", "W", "W", "W", "W", "W", "W", "W", "W", "W", "W", "W", "W", "C", "C", "C", "C", "C", "C", "W", "W", "W", "W", "W", "W", "W", "W", "W", "W", "W", "W", "C", "C", "C", "C", "C", "C", "W", "W", "W", "W", "W", "W", "W", "W", "W", "W", "W", "W", "C", "C", "C", "C", "C", "C", "W", "W", "W", "W", "W", "W", "Tl", "Tl", "Tl", "Tl", "Tl", "Tl", "Tl", "Tl", "Tl", "Tl", "Tl", "Tl", "Tl", "Tl", "Tl", "Tl", "Tl", "Tl", "Tl", "Tl", "Tl", "Tl", "Tl", "Tl", "Tl", "Tl", "Tl", "Tl", "Tl", "Tl", "Tl", "Tl", "Tl", "Tl", "Tl", "Tl", "Tl", "Tl", "Tl", "Tl", "Tl", "Tl", "Tl", "Tl", "Tl", "Tl", "Tl", "Tl", "Tl", "Tl", "Tl", "Tl"], "positions_angstrom": [[-6.372, -9.861, 5.741], [-6.372, 2.267, 5.741], [-6.372, -3.797, 5.741], [-6.339, -6.83, 5.764], [-6.339, 5.299, 5.764], [-6.339, -0.765, 5.764], [-8.369, -0.767, 5.712], [-8.369, -6.831, 5.712], [-1.356, -0.767, 5.712], [-4.879, -8.351, 5.5], [-4.879, 3.778, 5.5], [-4.879, -2.286, 5.5], [-10.357, -0.906, 6.175], [-10.357, -6.97, 6.175], [-3.344, -0.906, 6.175], [-10.374, -3.673, 6.168], [-3.362, 2.391, 6.168], [-3.362, -3.673, 6.168], [-8.213, -2.298, 7.194], [-8.213, -8.362, 7.194], [-8.213, 3.766, 7.194], [-8.21, -5.322, 7.227], [-1.197, 0.742, 7.227], [-8.21, 0.742, 7.227], [-10.305, -5.315, 7.456], [-3.292, 0.749, 7.456], [-3.292, -5.315, 7.456], [-8.389, -9.886, 5.686], [-8.389, 2.243, 5.686], [-8.389, -3.821, 5.686], [-12.389, -5.303, 7.699], [-5.376, 0.762, 7.699], [-5.376, -5.303, 7.699], [-5.358, -8.379, 7.8], [-5.358, 3.75, 7.8], [-5.358, -2.315, 7.8], [-10.128, -3.803, 8.934], [-3.115, 2.262, 8.934], [-3.115, -3.803, 8.934], [-10.125, -0.756, 8.939], [-10.125, -6.82, 8.939], [-3.112, -0.756, 8.939], [-8.67, -2.296, 9.224], [-8.67, -8.361, 9.224], [-1.658, -2.296, 9.224], [-5.175, -6.798, 9.216], [-12.188, -6.798, 9.216], [-5.175, -0.734, 9.216], [-7.24, -0.745, 9.477], [-7.24, -6.809, 9.477], [-7.24, 5.319, 9.477], [-7.198, -3.777, 9.523], [-7.198, -9.842, 9.523], [-7.198, 2.287, 9.523], [-5.044, -8.374, 10.652], [-5.044, 3.76, 10.662], [-5.044, -2.3, 10.668], [-12.0, -5.329, 10.717], [-4.987, 0.729, 10.73], [-4.988, -5.328, 10.722], [-7.082, -5.315, 10.949], [-7.084, -11.38, 10.951], [-7.084, 0.752, 10.948], [-10.599, -3.775, 11.039], [-3.588, 2.288, 11.04], [-3.588, -3.775, 11.042], [-9.17, -5.31, 11.224], [-2.16, 0.75, 11.229], [-9.17, 0.75, 11.223], [-9.152, -2.264, 11.275], [-9.149, -8.335, 11.277], [-2.146, -2.259, 11.269], [-6.997, -9.826, 12.395], [-7.005, 2.31, 12.398], [-7.006, -3.756, 12.39], [-6.945, -6.76, 12.482], [-6.95, 5.365, 12.475], [-6.942, -0.7, 12.468], [-9.019, -0.708, 12.734], [-9.025, -6.778, 12.72], [-2.011, -0.71, 12.737], [-5.54, -8.312, 12.682], [-5.54, 3.808, 12.704], [-5.543, -2.255, 12.712], [-4.099, -6.75, 12.919], [-11.114, -6.759, 12.915], [-4.102, -0.693, 12.94], [-11.053, -3.675, 13.103], [-4.037, 2.368, 13.1], [-4.034, -3.689, 13.105], [-8.854, -2.396, 13.991], [-8.825, -8.454, 13.99], [-1.829, -2.396, 13.99], [-8.929, -5.228, 14.108], [-1.929, 0.85, 14.122], [-8.93, 0.833, 14.126], [-7.437, -3.83, 14.615], [-7.431, -9.904, 14.657], [-7.436, 2.233, 14.629], [-10.931, -5.334, 14.469], [-3.911, 0.729, 14.517], [-3.909, -5.34, 14.492], [-12.95, -5.311, 14.52], [-5.923, 0.767, 14.521], [-5.935, -5.317, 14.529], [-6.084, -8.369, 14.65], [-6.112, 3.782, 14.659], [-6.094, -2.304, 14.669], [-12.963, -6.142, 17.285], [-17.312, -1.231, 16.244], [-13.738, -2.92, 17.457], [-15.801, -7.178, 16.564], [-12.607, -9.528, 17.263], [-16.562, -4.239, 17.021], [-15.681, -10.314, 17.238], [-19.208, -6.58, 17.047], [-18.432, -12.789, 16.817], [-15.2, -13.248, 16.515], [-18.624, -9.6, 16.817], [-17.477, -15.842, 16.571], [-21.642, -11.78, 17.009], [-14.721, -4.831, 19.964], [-11.411, -6.302, 19.966], [-15.35, -1.494, 19.959], [-17.437, -6.712, 19.703], [-14.27, -8.105, 19.786], [-17.955, -3.485, 20.01], [-17.076, -9.908, 20.093], [-13.713, -11.42, 19.933], [-19.664, -11.897, 19.968], [-16.401, -13.137, 19.63], [-20.252, -8.634, 19.733], [-18.94, -15.154, 20.044], [-15.889, -16.396, 19.751], [-13.162, -5.505, 22.852], [-16.938, -0.84, 22.852], [-13.701, -2.239, 22.852], [-15.859, -7.371, 22.852], [-12.622, -8.77, 22.852], [-16.398, -4.105, 22.852], [-15.319, -10.636, 22.852], [-19.095, -5.971, 22.852], [-18.016, -12.502, 22.852], [-14.78, -13.902, 22.852], [-18.556, -9.237, 22.852], [-17.477, -15.768, 22.852], [-21.253, -11.103, 22.852], [-14.42, -3.95, 25.611], [-11.184, -5.349, 25.611], [-14.96, -0.684, 25.611], [-17.117, -5.816, 25.611], [-13.881, -7.215, 25.611], [-17.657, -2.55, 25.611], [-16.578, -9.081, 25.611], [-13.341, -10.481, 25.611], [-19.275, -10.947, 25.611], [-16.038, -12.347, 25.611], [-19.814, -7.682, 25.611], [-18.736, -14.213, 25.611], [-15.499, -15.612, 25.611]]}, "work_of_adhesion_is_capped": "The calculated work to part is larger than the metal's own work of cohesion, so the work of adhesion is the latter. The work to part is the interface's, and a margin of under about 0.1 J/m² doesn't settle which would break first.", "run_times": ["search of a film's placings with PET-MAD (160 atoms): 107 s on 16 vCPUs (Intel Xeon).", "r²SCAN+rVV10 relaxation of a slab, 5 runs (52 to 160 atoms): 32 to 769 s each on 16 vCPUs (AMD EPYC)."]}